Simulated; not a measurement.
{"material": "amorphous SiO₂/largely crystalline HfO₂ with an oxide layer of 50% Sr and 50% Zr", "family": "dipole layers between amorphous silica and largely crystalline hafnia", "design": {"dopant": "Zr", "codopant": "Sr", "share": 50}, "added_cations_1e14_per_cm2": {"Sr": 3.63, "Zr": 3.63}, "method": "Learned potentials made this structure. NEP89 quenched the two films, and PET-MAD relaxed them, and then, with every mass set to 25 u, melted the middle of the stack at 5000 K, held it at 3200 K for 4.5 ps, cooled it to 1400 K in 9 ps and then to 100 K, and relaxed it. r²SCAN at 500 eV (PAW, Γ point, dipole correction) then relaxed it for up to 12 steps, towards 0.12 eV/Å. Atoms tagged 0 stayed where the potentials put them, and those tagged 2 moved as one body. The undoped stacks' and crystalline oxides' values were calculated beforehand in the DFT code, with the same PAW files. A threshold shift is the vacuum step of a blank, which is the same stack with a layer of HfO₂, less this stack's.", "check_against_measurements": "This method missed its check: for six elements, differences between mean shifts were 0.32 V off, where 0.25 was allowed and predicting no change gives 0.44. That supports a large change's direction, and not its size. The other quantities are unchecked. Measured with Sr alone, in other stacks: the most negative of five caps of unknown dose (Kirsch et al., Applied Physics Letters, 2008), whose shifts were 0.25 to 0.6 V in size (Sivasubramani et al., VLSI Symposium 2007). No measured shift was compared for Zr.", "limits": "There is no silicon channel, gate metal or fixed charge, and the layer was put at the interface by hand. The potentials have no explicit long-range electrostatics. PET-MAD's energies favour large dipoles more than r²SCAN's do, so it probably exaggerates differences between layers. The slab's free faces can set its gap. The melt's height is fixed by an assumed volume for each oxide, which the added thickness mostly repeats.", "note": "This is one small glass. Its step scatters from glass to glass by 0.6 to 1.2 V, depending on the layer, so only the mean of many is a prediction. A state's shares are as the DFT code divides it among the atoms, and another division would give other shares.", "zero_of_the_shifts": "The blank only adds HfO₂ to HfO₂, which should shift nothing, yet its vacuum step lies 0.26 ± 0.05 V from that of the stack with no layer, for an unknown cause. So the zero of these shifts is unsure by about that much, and those from the blank were mostly more negative than the measured ones.", "threshold_shift_of_all_cells_V": {"mean": -0.602, "standard_error": 0.078, "cells": 128, "mean_from_the_stack_with_no_layer": -0.338}, "r2SCAN": {"vacuum_step_hafnia_less_silica_eV": -1.601, "slab_gap_eV": 3.322, "highest_filled_state_shares": {"Si": 0.06, "O": 0.94, "Hf": 0.0, "Sr": 0.0, "Zr": 0.0}, "lowest_empty_state_shares": {"Si": 0.0, "O": 0.39, "Hf": 0.6, "Sr": 0.0, "Zr": 0.0}, "threshold_shift_V": 0.209, "largest_force_left_eV_per_angstrom": 0.061, "dopants": {"Sr": {"effective_coordination_number": 5.77, "oxygen_bond_angstrom": 2.578, "share_of_its_oxygens_on_Si": 0.56, "share_of_its_oxygens_on_Hf": 0.44}, "Zr": {"effective_coordination_number": 4.73, "oxygen_bond_angstrom": 2.048, "share_of_its_oxygens_on_Si": 0.32, "share_of_its_oxygens_on_Hf": 0.53}}, "Si_O_Si_bridges": 43, "oxygens_on_one_Si": 10, "O_O_bonds": 0}, "structure_from_the_learned_potentials": {"cell_angstrom": [10.5, 10.5, 29.0], "elements": "Si O O O O O O O O O Si Si O Si O O O O O Si O O Si Si Si O O Si O O O O O Si Si Si Si O O O Si O Si O O Si O Si O O O O O O O Si Si O O Si O Si Si O O Si O O O O O Si Hf Hf O Hf Hf O O O Hf O Hf O O O O O O O O O O O Hf Hf O O O O O O O O O O O Hf O O O Hf O Hf Hf O Hf O O Hf O Hf Hf O O Hf O O Hf O O Hf Hf O Hf O O O Hf O Hf O O Hf Sr O O Sr O O Zr O O O O O Sr O Zr Sr Zr O O Zr", "tags": "01001000000011111010000110011010001111010101011010101011001001100001111011121212221222222221112211222112122112121211121212221112211121211112122111111111111111111111", "positions_angstrom": [[1.001, 0.464, 6.183], [0.759, 9.32, 10.017], [0.733, 9.462, 5.556], [10.414, 1.648, 5.841], [2.61, 8.767, 11.805], [9.079, 9.995, 8.52], [3.467, 5.588, 7.395], [7.79, 6.24, 5.195], [2.524, 7.428, 5.57], [0.857, 7.606, 7.508], [3.625, 1.691, 6.646], [9.263, 5.832, 5.777], [8.512, 1.532, 12.36], [4.044, 9.434, 11.513], [5.916, 2.155, 12.299], [7.613, 4.061, 12.195], [7.222, 6.652, 11.697], [1.061, 4.887, 7.744], [0.952, 0.267, 12.314], [0.24, 6.236, 8.137], [2.949, 3.075, 7.133], [9.174, 3.035, 7.874], [0.988, 7.881, 5.905], [8.071, 5.309, 11.273], [3.24, 4.55, 11.208], [4.939, 6.402, 5.247], [7.831, 2.153, 5.817], [10.087, 2.835, 15.393], [0.298, 6.266, 9.734], [4.55, 7.909, 7.327], [4.753, 1.754, 10.077], [6.599, 3.22, 7.874], [0.977, 0.293, 7.789], [2.572, 4.368, 8.007], [7.378, 2.512, 11.731], [0.053, 10.449, 9.08], [0.388, 5.182, 10.932], [7.364, 8.986, 10.395], [10.41, 6.859, 5.185], [5.293, 8.45, 11.998], [3.802, 6.824, 6.362], [7.614, 2.403, 10.122], [9.294, 2.764, 6.251], [8.04, 4.844, 9.696], [5.089, 1.95, 5.979], [6.345, 7.789, 10.915], [2.854, 4.269, 9.603], [7.906, 3.385, 8.852], [0.124, 3.63, 10.707], [3.947, 0.714, 7.88], [4.017, 0.398, 12.265], [9.305, 6.053, 7.402], [10.315, 1.187, 10.043], [6.349, 5.993, 7.357], [1.779, 5.277, 11.787], [4.451, 1.876, 11.664], [7.565, 9.588, 8.851], [6.233, 4.165, 5.42], [10.488, 8.37, 12.451], [6.339, 5.727, 5.75], [6.504, 0.295, 8.625], [4.943, 0.488, 9.097], [1.018, 9.24, 11.629], [2.498, 0.951, 5.735], [7.126, 8.416, 7.832], [6.422, 2.822, 6.287], [9.533, 4.225, 5.525], [9.585, 5.658, 11.834], [5.652, 7.139, 9.63], [4.506, 5.344, 11.604], [4.408, 9.699, 9.947], [5.906, 7.376, 8.062], [1.998, 2.932, 19.657], [8.68, 2.944, 19.72], [9.851, 10.05, 15.81], [8.833, 7.001, 23.386], [5.443, 8.215, 19.606], [1.829, 8.256, 21.802], [3.611, 9.059, 20.13], [1.833, 0.281, 21.997], [3.582, 9.668, 22.286], [5.332, 8.256, 21.804], [7.08, 5.503, 18.285], [0.085, 5.852, 23.81], [3.582, 3.045, 23.757], [8.832, 5.529, 22.0], [0.082, 8.291, 23.759], [5.33, 3.005, 21.801], [7.078, 3.044, 23.756], [7.082, 8.294, 23.761], [3.583, 0.604, 23.81], [1.277, 9.186, 17.804], [3.698, 4.326, 20.105], [7.079, 9.422, 20.219], [3.582, 4.416, 22.286], [0.082, 9.666, 22.288], [0.483, 1.809, 16.333], [2.755, 7.063, 18.472], [0.083, 3.043, 23.755], [7.081, 0.604, 23.815], [1.833, 3.006, 21.801], [0.017, 9.371, 20.207], [1.054, 1.376, 19.049], [3.583, 5.854, 23.813], [3.615, 6.277, 16.124], [8.831, 8.256, 21.804], [5.334, 0.28, 21.996], [0.033, 0.382, 17.704], [8.978, 1.363, 18.505], [5.331, 5.53, 21.997], [5.272, 6.541, 18.444], [7.082, 9.666, 22.29], [1.904, 4.304, 18.09], [1.834, 7.001, 23.384], [5.24, 2.85, 19.706], [8.792, 6.642, 17.797], [7.335, 0.153, 18.656], [8.831, 0.28, 22.001], [10.358, 4.345, 15.936], [5.333, 1.751, 23.384], [7.229, 6.962, 19.797], [8.832, 1.752, 23.386], [5.332, 7.001, 23.386], [7.08, 5.855, 23.81], [3.672, 1.782, 19.47], [3.703, 5.362, 17.896], [5.319, 1.878, 15.171], [0.083, 0.604, 23.811], [1.833, 1.753, 23.384], [0.014, 3.938, 20.006], [0.211, 6.813, 19.522], [1.709, 8.308, 19.673], [7.081, 4.417, 22.285], [6.936, 1.679, 19.947], [0.083, 4.417, 22.285], [5.761, 9.425, 17.982], [7.067, 4.26, 20.084], [5.356, 3.898, 17.94], [9.014, 7.905, 19.675], [1.835, 5.531, 21.994], [10.475, 5.167, 17.857], [3.578, 8.295, 23.756], [8.831, 3.005, 21.802], [2.47, 7.938, 16.494], [6.298, 6.866, 14.603], [3.266, 2.966, 11.869], [0.171, 2.578, 13.868], [0.398, 6.363, 13.899], [3.534, 9.61, 15.941], [8.463, 2.529, 15.442], [5.347, 10.484, 16.038], [8.883, 9.272, 18.105], [1.206, 8.345, 15.055], [6.456, 9.378, 14.956], [8.64, 4.08, 18.069], [8.755, 7.48, 14.833], [1.663, 0.268, 14.648], [6.428, 1.352, 17.333], [6.638, 3.008, 16.118], [8.603, 9.729, 13.651], [9.746, 8.105, 16.361], [6.753, 5.084, 16.208], [0.7, 6.65, 16.723], [10.45, 1.991, 11.846]]}, "structure_after_r2SCAN": {"cell_angstrom": [10.5, 10.5, 29.0], "elements": "Si O O O O O O O O O Si Si O Si O O O O O Si O O Si Si Si O O Si O O O O O Si Si Si Si O O O Si O Si O O Si O Si O O O O O O O Si Si O O Si O Si Si O O Si O O O O O Si Hf Hf O Hf Hf O O O Hf O Hf O O O O O O O O O O O Hf Hf O O O O O O O O O O O Hf O O O Hf O Hf Hf O Hf O O Hf O Hf Hf O O Hf O O Hf O O Hf Hf O Hf O O O Hf O Hf O O Hf Sr O O Sr O O Zr O O O O O Sr O Zr Sr Zr O O Zr", "tags": "01001000000011111010000110011010001111010101011010101011001001100001111011121212221222222221112211222112122112121211121212221112211121211112122111111111111111111111", "positions_angstrom": [[1.001, 0.464, 6.183], [0.801, 9.28, 9.946], [0.733, 9.462, 5.556], [10.414, 1.648, 5.841], [2.68, 8.749, 11.735], [9.079, 9.995, 8.52], [3.467, 5.588, 7.395], [7.79, 6.24, 5.195], [2.524, 7.428, 5.57], [0.857, 7.606, 7.508], [3.625, 1.691, 6.646], [9.263, 5.832, 5.777], [8.655, 1.631, 12.372], [4.106, 9.427, 11.482], [5.998, 2.055, 12.235], [7.581, 4.067, 12.19], [7.285, 6.664, 11.693], [1.061, 4.887, 7.744], [0.918, 0.165, 12.264], [0.24, 6.236, 8.137], [2.949, 3.075, 7.133], [9.174, 3.035, 7.874], [0.988, 7.881, 5.905], [8.102, 5.295, 11.276], [3.282, 4.532, 11.171], [4.939, 6.402, 5.247], [7.831, 2.153, 5.817], [10.666, 2.947, 15.221], [0.283, 6.284, 9.734], [4.55, 7.909, 7.327], [4.759, 1.769, 10.042], [6.599, 3.22, 7.874], [0.977, 0.293, 7.789], [2.572, 4.368, 8.007], [7.451, 2.507, 11.723], [0.062, 10.418, 9.058], [0.406, 5.174, 10.901], [7.395, 8.99, 10.39], [10.41, 6.859, 5.185], [5.341, 8.457, 11.99], [3.802, 6.824, 6.362], [7.666, 2.387, 10.115], [9.294, 2.764, 6.251], [8.046, 4.841, 9.697], [5.089, 1.95, 5.979], [6.391, 7.788, 10.913], [2.883, 4.22, 9.585], [7.906, 3.385, 8.852], [0.165, 3.634, 10.598], [3.947, 0.714, 7.88], [4.036, 0.399, 12.244], [9.305, 6.053, 7.402], [10.365, 1.17, 10.004], [6.349, 5.993, 7.357], [1.82, 5.257, 11.724], [4.514, 1.873, 11.63], [7.565, 9.588, 8.851], [6.233, 4.165, 5.42], [10.612, 8.201, 12.32], [6.339, 5.727, 5.75], [6.504, 0.295, 8.625], [4.955, 0.497, 9.08], [1.083, 9.163, 11.545], [2.498, 0.951, 5.735], [7.126, 8.416, 7.832], [6.422, 2.822, 6.287], [9.533, 4.225, 5.525], [9.621, 5.582, 11.851], [5.682, 7.141, 9.635], [4.54, 5.333, 11.554], [4.453, 9.703, 9.928], [5.906, 7.376, 8.062], [2.708, 3.062, 19.403], [9.373, 3.061, 19.478], [10.481, 10.184, 15.606], [9.537, 7.117, 23.139], [6.136, 8.351, 19.364], [2.533, 8.372, 21.554], [4.308, 9.188, 19.884], [2.536, 0.397, 21.749], [4.286, 9.784, 22.038], [6.036, 8.372, 21.556], [7.782, 5.648, 18.087], [0.789, 5.968, 23.562], [4.286, 3.161, 23.509], [9.536, 5.645, 21.753], [0.786, 8.407, 23.511], [6.034, 3.121, 21.553], [7.782, 3.16, 23.508], [7.785, 8.41, 23.514], [4.287, 0.72, 23.563], [1.924, 9.276, 17.543], [4.4, 4.444, 19.868], [7.769, 9.558, 19.972], [4.286, 4.532, 22.038], [0.786, 9.782, 22.041], [1.118, 1.938, 16.11], [3.435, 7.19, 18.202], [0.787, 3.159, 23.507], [7.785, 0.72, 23.567], [2.536, 3.122, 21.553], [0.717, 9.512, 19.952], [1.777, 1.511, 18.774], [4.287, 5.97, 23.565], [4.35, 6.444, 15.863], [9.535, 8.372, 21.556], [6.038, 0.396, 21.749], [0.707, 0.501, 17.478], [9.667, 1.474, 18.29], [6.035, 5.646, 21.75], [5.959, 6.67, 18.228], [7.786, 9.782, 22.043], [2.612, 4.432, 17.837], [2.538, 7.117, 23.136], [5.942, 2.97, 19.46], [9.505, 6.759, 17.637], [8.007, 0.29, 18.41], [9.535, 0.396, 21.754], [10.992, 4.461, 15.722], [6.037, 1.867, 23.136], [7.912, 7.106, 19.581], [9.536, 1.868, 23.138], [6.036, 7.117, 23.139], [7.784, 5.971, 23.563], [4.378, 1.916, 19.187], [4.395, 5.512, 17.632], [5.876, 2.068, 15.023], [0.787, 0.72, 23.563], [2.537, 1.869, 23.136], [0.718, 4.066, 19.751], [0.925, 6.948, 19.311], [2.408, 8.443, 19.414], [7.785, 4.533, 22.038], [7.635, 1.804, 19.722], [0.787, 4.533, 22.037], [6.433, 9.547, 17.74], [7.76, 4.385, 19.853], [6.035, 4.04, 17.708], [9.712, 8.035, 19.453], [2.539, 5.647, 21.746], [11.167, 5.281, 17.655], [4.282, 8.411, 23.508], [9.535, 3.121, 21.554], [3.089, 8.053, 16.209], [6.701, 7.04, 14.589], [3.334, 2.959, 11.866], [0.625, 2.672, 13.664], [0.795, 6.339, 13.814], [4.096, 9.763, 15.709], [9.055, 2.658, 15.325], [5.89, 10.67, 15.866], [9.55, 9.398, 17.885], [1.784, 8.424, 14.793], [6.942, 9.557, 14.753], [9.324, 4.206, 17.852], [9.243, 7.619, 14.81], [2.193, 0.372, 14.355], [7.049, 1.504, 17.146], [7.224, 3.178, 15.941], [9.072, 9.794, 13.547], [10.403, 8.242, 16.187], [7.412, 5.251, 16.029], [1.368, 6.747, 16.494], [10.574, 2.009, 11.763]]}, "run_times": ["melt and quench of 2 cells with the learned potential PET-MAD, 64 runs (164 atoms): 3,184 to 4,962 s each on 4 vCPUs (AMD EPYC, Intel Xeon).", "r²SCAN relaxation, 128 runs (164 atoms): 120 to 1,260 s each on 16 vCPUs (AMD EPYC, Intel Xeon).", "HSE06 single point, 4 runs (164 atoms): 461 to 1,024 s each on 16 vCPUs (AMD EPYC, Intel Xeon)."]}